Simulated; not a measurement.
{"formula": "Ca6As3O2", "space_group": "I4/mmm", "property": "electric field gradients and quadrupole couplings", "method": {"name": "r²SCAN", "program": "dft", "known_error": "In our tests on 74 crystals, 83 quadrupole couplings of various elements lay typically 10% from the measured ones, and within 25% four times in five, though small ones can be far off."}, "caution": "Some of these results are doubtful; see the notes after them.", "structure": {"cell": {"a": 4.585, "c": 23.429}, "sites": [["Ca", "4e", 0, 0, 0.3037], ["Ca", "8g", 0, 0.5, 0.083], ["As", "2a", 0, 0, 0], ["As", "4e", 0, 0, 0.1755], ["O", "4e", 0, 0, 0.3996]], "relaxed_in": "r²SCAN", "starting_structure": "a calculated one from the Alexandria database"}, "values": {"sites": null}, "ground_state": {"method": "r²SCAN", "program": "dft", "energy_above_hull_meV_per_atom": 81, "magnetic_order": "none"}, "notes_on_the_results": {"notes": ["The gradients are for atoms at rest. Vzz is the tensor's principal value of largest size, in 10²¹ V/m², and η its asymmetry. C_Q is the size of eQVzz/h, for ⁷⁵As, which has spin 3/2 and Q = +311 mb (Stone, IAEA, INDC(NDS)-0833, 2021). A site's number counts its element's sites in the structure's order. None is given as a value, since a gradient at As didn't settle.", "At As1, Vzz = +7.08 along c and η = 0, so ⁷⁵As has C_Q = 53.3 MHz and its NQR line at 26.6 MHz.", "The gradient at As2 didn't settle, since its Vzz of about −0.25 changes by 0.11 on a coarser mesh of k-points.", "By Löwdin's projections, As1's p orbital along the axis of Vzz holds 1.32 electrons, and the two across it 1.46 each on average. These counts move charge from anions to cations, so they compare only between sites with like neighbours, and to about 0.03 electron. In our tests an imbalance of under 0.2 electron followed the gradient poorly.", "Vzz at other sites: Ca1 −5.44, Ca2 −4.75, O −0.31.", "At another element's site that isn't called unsure, a coarser mesh of k-points may change the gradient by up to a quarter, or by 0.04 × 10²¹ V/m² where it is small."]}, "run_times": {"this_property": ["r²SCAN single point with electric field gradients (11 atoms, 800 k-points): 12 s on 16 vCPUs (AMD EPYC).", "r²SCAN single point with electric field gradients (11 atoms, 512 k-points): 28 s on 4 vCPUs (AMD EPYC).", "r²SCAN single point (11 atoms, 512 k-points): 37 s on 4 vCPUs (AMD EPYC).", "Together these used 7.5 vCPU-minutes."]}}